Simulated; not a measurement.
{"title": "The resistivity that dilute Ru adds to Ir", "method": "Plane-wave PAW DFT in our DFT code, at 570 eV with a Fermi–Dirac smearing of 0.1 eV. In a small cell of 64 sites, r²SCAN relaxed each defect from one or more shaken starts with no symmetry, and the lowest end was searched for lower electronic and magnetic states in each functional but LAK, which is run without spin, and only where r²SCAN finds no moment. A moment that gains under 0.01 eV is dropped. That form, and up to two within 0.2 eV of it, were then relaxed with their symmetry held in a large cell of 216 sites at the crystal's own lattice, which chose between them. The resistivity is that of a lone defect in the infinite metal, to all orders in the large cell's self-consistent potential (on 4×4×4 k-points), and is averaged over its equivalent sites and orientations. One at.% is one defect for each 100 of the crystal's atoms. PBEsol, RPBE and LAK take the same structure, scaled to their own volume of the crystal. It's the cold, dilute limit, with no phonons, clusters or Kondo effect, and with no spin–orbit coupling unless that is named.", "our tests": "In our r²SCAN tests on about ten symmetric defects in six good metals, a denser mesh or a smearing of 0.04 eV changed the resistivity by at most 2%, and a cell of half the size by at most 4% (or 5% for one very weak scatterer). On 28 impurities' places, about twice as many fresh starts of the same kinds found nothing lower by more than about 0.01 eV, but other kinds of start often did. The functionals' spread is no bound on the error. Where H, B, C, N, O, F, P, S, Cl or Ar stands for a host atom, it was also searched from farther off that site. That found a lower form or pair at about one site in five, as their records say. Other guests had that search only in a few roomy hosts. About 600 of the searched sites also had a wider search in VASP, which led to a still lower form or pair at about 4% of them, so some of the rest probably have one too.", "lab check": "This method passed its lab check on elemental metals. The main method differed from the measured residual resistivities of 67 solutes and vacancies, in 12 elemental metals, by 30% on average, where our limit for passing is 35%. The 6 vacancies were off by a factor of 1.6 on average (5 too high), and the 12 solutes in cobalt by a factor of 1.6 on average (11 too low). The worst was a magnetic solute, too low by a factor of 4.9 in r²SCAN, but within a quarter in three other functionals. The main method differed from 6 less certain values, among them Ru's only two, by a factor of 2.3 on average. We found no measurement for Rh, Ir or a compound.", "host": {"formula": "Ir", "structure": "fcc", "space group": "Fm-3m (225)", "a, b and c in r²SCAN, Å": [3.846, 3.846, 3.846]}, "defects": [{"defect": "Ru on the Ir site", "the added resistivity in the dilute limit, in µΩ·cm per at.%, as a mean over directions": {"r²SCAN": 0.152, "PBEsol": 0.142, "RPBE": 0.148, "LAK": 0.155}, "the methods' range, as % of their mean": 9, "that resistivity from the small cell, in r²SCAN": {"relaxed": 0.135, "with the host's atoms left on their sites": 0.103, "relaxed, with spin–orbit coupling": 0.209}, "the relaxed defect, in r²SCAN": {"nearest atoms' distances from it, Å (and those of their sites in the perfect crystal)": ["12 Ir at 2.71 (2.72)"], "largest move of a host atom, Å": 0.01, "swelling of the crystal at a fixed number of sites, Å³, from the stress": -0.8, "Bader charge, e": 0.38}, "search": {"starts": 1}, "doubts": ["Some of these results are doubtful; see the notes after them."], "notes_on_the_results": {"doubts": ["Spin–orbit coupling, which these values lack, raises the small cell's by 55%."]}}], "series": ["The resistivity of Ru in place of an atom in conductors for wiring", "The resistivity of foreign atoms on the Ir site of Ir"], "structures, in r²SCAN": {"crystal": {"primitive vectors, Å": [[0.0, 1.9228, 1.9228], [1.9228, 0.0, 1.9228], [1.9228, 1.9228, 0.0]], "atoms, Å": ["Ir 0 0 0"], "supercell, in primitive vectors": [[6, 0, 0], [0, 6, 0], [0, 0, 6]]}, "Ru on the Ir site": {"place in the crystal, Å": [0.0, 0.0, 0.0], "nearest atoms, from there": ["Ru 0 0 0", "Ir 1.914 1.914 0", "Ir -1.914 -1.914 0", "Ir 1.914 0 1.914", "Ir 0 -1.914 1.914", "Ir -1.914 0 -1.914", "Ir 0 1.914 -1.914", "Ir 0 1.914 1.914", "Ir -1.914 0 1.914", "Ir -1.914 1.914 0", "Ir 0 -1.914 -1.914", "Ir 1.914 0 -1.914", "Ir 1.914 -1.914 0", "Ir 0 0 3.843", "Ir 0 3.843 0", "Ir -3.843 0 0", "Ir 3.843 0 0", "Ir 0 -3.843 0", "Ir 0 0 -3.843"]}}, "run_times": ["r²SCAN relaxation of the perfect crystal in our DFT code (1 atoms): 4 s on 8 vCPUs (AMD EPYC).", "r²SCAN relaxations from several starts, without symmetry, in our DFT code (64 atoms): 1,015 s on 16 vCPUs (AMD EPYC).", "r²SCAN search for lower electronic states in our DFT code (64 atoms): 555 s on 16 vCPUs (AMD EPYC).", "PBEsol stresses of the perfect crystal, for its volume, in our DFT code (1 atoms): 7 s on 8 vCPUs (AMD EPYC).", "PBEsol search for lower electronic states in our DFT code (64 atoms): 299 s on 16 vCPUs (AMD EPYC).", "RPBE stresses of the perfect crystal, for its volume, in our DFT code (1 atoms): 7 s on 8 vCPUs (AMD EPYC).", "RPBE search for lower electronic states in our DFT code (64 atoms): 215 s on 16 vCPUs (AMD EPYC).", "r²SCAN relaxation in our DFT code (216 atoms): 138 s on 16 vCPUs (AMD EPYC).", "r²SCAN residual resistivity in our DFT code, 3 runs (64 to 216 atoms): 50 to 650 s each on 16 vCPUs (AMD EPYC).", "PBEsol residual resistivity in our DFT code (216 atoms): 285 s on 16 vCPUs (AMD EPYC).", "RPBE residual resistivity in our DFT code (216 atoms): 585 s on 16 vCPUs (AMD EPYC).", "LAK stresses of the perfect crystal, for its volume, in our DFT code (1 atoms): 8 s on 8 vCPUs (AMD EPYC).", "LAK residual resistivity in our DFT code (216 atoms): 586 s on 16 vCPUs (AMD EPYC).", "r²SCAN+SOC residual resistivity in our DFT code (64 atoms): 332 s on 16 vCPUs (AMD EPYC).", "r²SCAN single point on the perfect supercell in our DFT code, 2 runs (64 to 216 atoms): 8 to 52 s each on 16 vCPUs (AMD EPYC).", "PBEsol single point on the perfect supercell in our DFT code (216 atoms): 41 s on 16 vCPUs (AMD EPYC).", "RPBE single point on the perfect supercell in our DFT code (216 atoms): 55 s on 16 vCPUs (AMD EPYC).", "r²SCAN stresses of the perfect crystal, for its volume, in our DFT code (1 atoms): 6 s on 8 vCPUs (AMD EPYC)."]}